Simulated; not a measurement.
{"formula": "CsInTe2", "space_group": "C2/c", "property": "relaxed structure and ground state", "method": {"name": "AM05", "program": "VASP 6.6.1", "in_general": "The crystal is relaxed with density functional theory in VASP, a plane-wave PAW code, using AM05, a GGA functional, with spin. DFT starts from a learned potential's guess (PET-MAD or PET-OMat) where that lies near the starting structure, and from the starting structure too where the guess goes far. A few collinear magnetic orders are tried wherever a moment survives, and the relaxation keeps the starting symmetry unless such an order lowers it. All this is at 0 K, for perfectly ordered crystals, without zero-point energy, spin–orbit coupling, a Hubbard U or long-range dispersion forces. VASP gives the energies, forces and stresses, and our own optimiser moves the atoms and the cell, with the stress corrected for the finite cutoff.", "caveats": ["Spin–orbit coupling, which is left out, may narrow this gap. In our tests on 257 tellurides, pooled over methods from PBE and r²SCAN to hybrids and G₀W₀, it took 0.2 eV off the gap in the median, and up to 0.6."]}, "values": {"volume_Å3_per_atom": 44.15, "density_g_per_cm3": 4.73, "formation_energy_eV_per_atom": -0.72, "band_gap_eV": 1.46, "least_direct_gap_eV": 1.46, "magnetic_order": "none"}, "structure": {"cell": {"a": 12.517, "b": 12.518, "c": 18.302, "beta": 99.82}, "sites": [["Cs", "8f", 0.0357, 0.1867, 0.3979], ["Cs", "8f", 0.2167, 0.4363, 0.1138], ["In", "8f", 0.103, 0.1878, 0.666], ["In", "8f", 0.1457, 0.4369, 0.8324], ["Te", "4e", 0, 0.4219, 0.25], ["Te", "4e", 0, 0.9527, 0.25], ["Te", "8f", 0.0466, 0.3123, 0.9288], ["Te", "8f", 0.2047, 0.0607, 0.5711], ["Te", "8f", 0.235, 0.1876, 0.2513]], "relaxed_in": "AM05", "starting_structure": "a measured one from the Crystallography Open Database", "before_relaxation": {"space_group": "C2/c", "cell": {"a": 12.355, "b": 12.362, "c": 18.105, "beta": 99.89}, "sites": [["Cs", "8f", 0.0361, 0.1874, 0.3966], ["Cs", "8f", 0.2154, 0.4372, 0.1108], ["In", "8f", 0.1031, 0.1877, 0.6654], ["In", "8f", 0.1458, 0.4369, 0.8336], ["Te", "4e", 0, 0.4222, 0.25], ["Te", "4e", 0, 0.9527, 0.25], ["Te", "8f", 0.0461, 0.3127, 0.9304], ["Te", "8f", 0.2049, 0.0614, 0.5698], ["Te", "8f", 0.235, 0.1878, 0.2507]]}}, "measured": ["Measured at an unlisted temperature: a = 12.355 Å, b = 12.362 Å, c = 18.105 Å and β = 99.89° (Lin et al., Inorganic Chemistry, 2013; COD 4336326). The relaxed volume is 3.7% larger. In the measured cell, the relaxed fractional coordinates put every atom within 0.06 Å of its measured place."], "notes_on_the_results": {"notes": ["Relaxed CsInTe₂: space group C2/c, 32 atoms in the primitive cell, 44.15 Å³ per atom, 4.73 g/cm³", "Neighbours: Cs1 has 8 Te at 3.84 to 4.50 Å and 2 Cs at 4.42 and 4.44 Å. Cs2 has 8 Te at 3.98 to 4.53 Å, 2 Cs at 4.42 and 4.44 Å and 2 In at 4.53 and 4.54 Å. In1 and In2 have 4 Te at 2.79 to 2.81 Å [InTe₄ tetrahedron, angles 103 to 115°]. Te1, Te2 and Te5 have 2 In at 2.79 Å (101 to 102° apart) and 4 Cs at 3.96 to 3.99 Å. Te3 and Te4 have 2 In at 2.80 to 2.81 Å (104° apart) and 4 Cs at 3.84 to 4.53 Å.", "Formation energy: −0.720 eV per atom, from bcc Cs (space group Im-3m), tetragonal In (space group I4/mmm) and trigonal Te (space group P3_121).", "Magnetism: no moments survive from a start with parallel spins.", "Band gap (AM05): 1.46 eV, direct, at Γ. Spin–orbit coupling, which is left out, may narrow this gap. In our tests on 257 tellurides, pooled over methods from PBE and r²SCAN to hybrids and G₀W₀, it took 0.2 eV off the gap in the median, and up to 0.6."]}, "run_times": {"this_calculation": ["The learned potential PET-MAD, first guess at the structure, which DFT may not use (32 atoms): 13 s on 4 vCPUs (AMD EPYC).", "VASP, AM05 single point (32 atoms, 4 k-points, spin-polarised, light settings): 4.2 min on 32 vCPUs (AMD EPYC).", "The learned potential PET-OMat, finite-difference Hessian to precondition DFT's relaxation, 2 runs (32 atoms): 10 to 11 s each on 4 vCPUs (Intel Xeon).", "VASP, AM05 relaxation, 2 runs (32 atoms, 3 steps): 11 min (4 k-points) and 18 min (18 k-points) on 32 vCPUs (AMD EPYC).", "VASP, AM05 single point with band energies (32 atoms, 9 k-points, bands at 84 k-points): 52 min on 32 vCPUs (AMD EPYC).", "Together these used 46 vCPU-hours."]}}